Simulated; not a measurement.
{"formula": "Ca11InSb9", "space_group": "Iba2", "property": "relaxed structure and formation energy", "method": {"name": "r²SCAN+rVV10", "program": "dft", "known_error": "On compounds with a large volume per atom in our tests, it missed measured formation enthalpies by 0.06 eV per atom and volumes by 1.7% on average. Its competing phases and elements may have used one too. Put on one zero, their energies agreed within 0.13 meV per atom in nine of ten, but about one magnetic run in fifty ended in another state."}, "notes": ["A learned potential took the relaxation's first steps, and DFT finished it. No distortion of lower symmetry was looked for, except any that an order of spins or orbitals brings, so the crystal may be unstable against one.", "The values with spin–orbit coupling rest on a further run, with no atom moved. All the others leave it out.", "The hull is built from a list of measured and predicted phases of these elements, in the same method. Most of those were relaxed by a learned potential and then loosely by DFT, which in a few left the potential's cell as it was.", "A label such as Ca1 counts that element's sites, in the structure's order.", "The formation energy is relative to fcc Ca, fcc In and rhombohedral Sb.", "Our list of phases has no other structure of this formula, so none was compared.", "Without spin–orbit coupling, a narrow gap in r²SCAN+rVV10 of a compound of Sb, Te, Hg or Tl can be too wide as well as too narrow."], "values": {"formation_energy_eV_per_atom": -1.172, "energy_above_hull_meV_per_atom": 0, "cohesive_energy_eV_per_atom": 3.66, "band_gap_eV": 1.12, "gap_is_direct": false, "least_direct_gap_eV": 1.16, "density_g_per_cm3": 4.43, "volume_Å3_per_atom": 29.51, "magnetic_order": "none", "formation_energy_with_spin_orbit_eV_per_atom": -1.172, "band_gap_with_spin_orbit_eV": 1.03, "least_direct_gap_with_spin_orbit_eV": 1.13, "dimensions_of_bonding": 3, "is_polar": true, "nearest_neighbours_Å": {"Sb–Sb": 2.85, "In–Sb": 2.89, "Ca–Sb": 3.04}, "neighbours": {"Ca1": "6 Sb (2 at 3.04, 2 at 3.38 and 2 at 3.59 Å), 4 Ca (2 at 3.60 and 2 at 3.89 Å) and 1 In at 3.62 Å", "Ca2": "6 Sb at 3.06 to 3.33 Å and 4 Ca at 3.59 to 3.72 Å", "Ca3": "6 Sb at 3.07 to 3.41 Å, 4 Ca at 3.59 to 3.89 Å and 1 In at 3.68 Å", "Ca4": "7 Sb at 3.06 to 3.71 Å, 1 In at 3.44 Å and 9 Ca at 3.97 to 4.17 Å", "Ca5": "7 Sb (5 at 3.04 to 3.43 and 2 at 3.89 to 3.92 Å), 5 Ca at 3.76 to 4.05 Å and 1 In at 3.83 Å", "Ca6": "7 Sb at 3.05 to 3.77 Å and 3 Ca (1 at 3.71, 1 at 3.72 and 1 at 3.89 Å)", "In": "4 Sb at 2.89 Å and 5 Ca (2 at 3.44, 1 at 3.62 and 2 at 3.68 Å)", "Sb1": "8 Ca at 3.04 to 3.37 Å", "Sb2": "1 Sb at 2.85 Å and 8 Ca at 3.07 to 3.66 Å [1 more Sb at 3.61 Å]", "Sb3 and Sb4": "1 In at 2.89 Å, 8 Ca at 3.11 to 3.92 Å and 1 Sb at 3.61 to 3.72 Å", "Sb5": "8 Ca at 3.04 to 3.89 Å and 1 Sb at 3.72 Å"}, "lowest_mixture_of_other_formulas": [{"formula": "Ca4Sb3", "space_group": "Pbam", "share_of_atoms": 0.667, "formation_energy_eV_per_atom": -1.21, "structure_is_by_analogy": true}, {"formula": "Ca3InSb3", "space_group": "Pnma", "share_of_atoms": 0.333, "formation_energy_eV_per_atom": -1.002, "structure_is_by_analogy": true}], "energy_above_that_mixture_meV_per_atom": -31}, "measured": ["Measured: density 4.38 g/cm³ (orthorhombic, calculated from X-ray cell).", "Measured: density 4.38 g/cm³ (orthorhombic, X-ray density)."], "structure": {"cell": {"a": 11.833, "b": 12.521, "c": 16.728}, "sites": [["Ca", "4a", 0, 0, 0], ["Ca", "8c", 0.073, 0.2779, 0.0173], ["Ca", "8c", 0.088, 0.2733, 0.3351], ["Ca", "8c", 0.1632, 0.1765, 0.6763], ["Ca", "8c", 0.1836, 0.4431, 0.8039], ["Ca", "8c", 0.1826, 0.447, 0.5463], ["In", "4a", 0, 0, 0.2833], ["Sb", "4b", 0, 0.5, 0.424], ["Sb", "8c", 0.0356, 0.3914, 0.1784], ["Sb", "8c", 0.1352, 0.1189, 0.1705], ["Sb", "8c", 0.1512, 0.1431, 0.8664], ["Sb", "8c", 0.1753, 0.1769, 0.4938]], "relaxed_in": "r²SCAN+rVV10", "before_relaxation": {"source": "a calculated one from the Materials Project", "space_group": "Iba2", "cell": {"a": 11.918, "b": 12.632, "c": 16.815}, "sites": [["Ca", "4a", 0, 0, 0], ["Ca", "8c", 0.0738, 0.2778, 0.0171], ["Ca", "8c", 0.0884, 0.2736, 0.3345], ["Ca", "8c", 0.1634, 0.1761, 0.6757], ["Ca", "8c", 0.1834, 0.4439, 0.8035], ["Ca", "8c", 0.1827, 0.4466, 0.5458], ["In", "4a", 0, 0, 0.2827], ["Sb", "4b", 0, 0.5, 0.4239], ["Sb", "8c", 0.0355, 0.3917, 0.178], ["Sb", "8c", 0.1355, 0.1187, 0.1707], ["Sb", "8c", 0.1503, 0.1425, 0.8658], ["Sb", "8c", 0.1747, 0.1768, 0.4934]]}}, "notes_on_the_results": {"notes": ["The relaxed crystal is itself among the listed phases, one from the Materials Project, and the Materials Project or the COD lists a sample in its space group.", "No moments survive from a start with parallel spins.", "The band gap is indirect, from a point near k = (0, 0.17, 0) to a point near k = (0.08, 0.61, 0.08). At their nearest, the two edges' k-points lie 0.23 Å⁻¹ apart. The least direct gap lies at a point near k = (0.34, 0.48, 0). Here k is in the reciprocal axes of the conventional cell."]}, "run_times": {"relaxation_and_ground_state": ["The learned potential PET-MAD, first guess at the structure, which DFT may not use (42 atoms): 15 s on 4 vCPUs (AMD EPYC).", "r²SCAN+rVV10 single point, 2 runs (42 atoms): 32 s (2×2×2 k-mesh, spin-polarised) and 62 s (45 k-points) on 16 vCPUs (AMD EPYC).", "r²SCAN+rVV10 single point (42 atoms, 8 k-points): 47 s on 4 vCPUs (AMD EPYC).", "r²SCAN+rVV10 relaxation (42 atoms, 2×2×2 k-mesh, 5 steps): 28 s on 16 vCPUs (AMD EPYC).", "r²SCAN+rVV10 single point with band energies, 3 runs (42 atoms, 2×2×2 k-mesh): from 52 s (bands at 25 k-points) to 2.2 min (bands at 42 k-points) on 16 vCPUs (AMD EPYC), summing to 4.5 min.", "r²SCAN+rVV10+SOC single point with band energies (42 atoms, 8 k-points, bands at 11 k-points): 3.2 min on 16 vCPUs (AMD EPYC).", "Together these used 2.7 vCPU-hours."]}}